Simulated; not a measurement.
{"formula": "Zr2MnZn", "space_group": "P4/mmm", "property": "orbital make-up of the electronic states", "method": {"name": "r²SCAN, with Löwdin's projections of the states", "program": "our DFT code", "known_error": "In our tests on 61 crystals, our DFT code and VASP agreed within 0.05 eV on a centre and 1 point on a share nine times in ten, but another choice of orbitals often changes a share by 10 to 60% of itself, and typically moves a centre by 0.1 eV, or by 0.3 for an early metal's d and 0.7 for a metal's p."}, "notes": ["Our DFT code projects the states on free atoms' orbitals, made orthogonal by Löwdin's method, and our own script averages over energy, so counts and shares are approximate.", "A shell's centre is the mean energy of the middle 80% of its filled states, over all its element's atoms, and its marks are the means around their 10% and 90% points. Its count includes its share of the bonds, so a formally empty shell has one too.", "In our tests against measurement (in arXiv:1505.05245 and arXiv:2007.11150), r²SCAN put the d states of Zn and Cd 1.6 to 3.2 eV too high.", "Energies are from the Fermi level, and states are counted down to −12 eV, or −17 for Zr 4d and Zn 3d. A shell may have gaps between its marks, so its centre is a mean and needn't be a level. Weight in a distant band can pull a mark far out, and the centre too.", "Densities of states are of both spins, and are converged to about 5%, except beside narrow peaks and in dips. Those at the Fermi level are averaged over about 0.1 eV, so beside a steep edge they take in its tail.", "The rest of the states lies in shells that aren't named, such as most elements' outer s, or in no orbital, as between the atoms. Most metals' empty p shells aren't projected on, so their neighbours' counts and shares take in part of that weight.", "The remaining notes are on the crystal's structure and ground state.", "r²SCAN can give a metal moments that are too large, or that the real one lacks, and can choose the wrong order."], "structure": {"cell": {"a": 4.797, "c": 3.248}, "sites": [["Zr", "2e", 0, 0.5, 0.5], ["Mn", "1a", 0, 0, 0], ["Zn", "1c", 0.5, 0.5, 0]], "relaxed_in": "r²SCAN", "starting_structure": "a calculated one from the Alexandria database"}, "values": {"filled_shells": {"Zr 4d": {"electrons_per_atom": 3.4, "centre_eV": -1.84, "lower_mark_eV": -4.2, "upper_mark_eV": -0.4}, "Mn 3d": {"electrons_per_atom": 5.6, "centre_eV": -2.64, "lower_mark_eV": -3.5, "upper_mark_eV": -0.7}, "Zn 3d": {"electrons_per_atom": 9.9, "centre_eV": -7.29, "lower_mark_eV": -7.4, "upper_mark_eV": -7.2}}, "states_at_the_fermi_level_per_eV_per_atom": 0.92, "mean_states_per_eV_per_atom_in_ranges_from_the_fermi_level": {"−1.5 to 0 eV": 0.83, "−0.3 to 0 eV": 0.91, "0 to 0.3 eV": 0.78, "0 to 1.5 eV": 0.91}, "shares_at_the_fermi_level_percent": {"Zr 4d": 45, "Mn 3d": 29, "the rest": 26}, "states_at_the_fermi_level_per_eV_per_atom_of_its_element": {"Zr 4d": 0.84, "Mn 3d": 1.07, "Zn 3d": 0.012}}, "ground_state": {"method": "r²SCAN", "program": "our DFT code", "energy_above_hull_meV_per_atom": 94, "magnetic_order": "ferromagnetic"}, "notes_on_the_results": {"notes": ["Within 1.5 eV of the Fermi level the density of states, per eV and atom and averaged over about 0.1 eV, is highest (1.35) at +0.55 eV. It stays above half of that from −1.13 to +0.72 eV. Within 1.5 eV of the Fermi level it is lowest (0.56) at +0.80 eV."]}, "run_times": {"this_property": ["Our DFT code, r²SCAN single point with density of states (4 atoms, 704 k-points, 3,920-point k-mesh for the density of states, spin-polarised): 57 s on 4 vCPUs (Intel Xeon)."]}}